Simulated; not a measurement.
{"formula": "Sr2ZnO3", "space_group": "Pnma", "property": "vacancy", "of": {"defect": "Zn vacancy", "charge": 0}, "method": {"name": "r²SCAN supercell, relaxed in a fixed cell", "program": "dft", "known_error": "In 25 pure metals the vacancy's energy was 0.3 eV from the measured one on average and up to 1.1 eV off, and five vacancies other than O's in compounds with a gap were 0.2 to 1.1 eV too low; no alloy or metallic compound was checked, and of magnetic compounds only two oxides, whose O vacancies were 0.3 and 0.9 eV too high."}, "notes": ["It is in a supercell of 96 atoms that repeats every 10.0 Å.", "In the compound the chemical potential of Zn is at most its element's, and wherever it is lower, the vacancy costs less by as much.", "Only the neutral defect was calculated, though in a crystal with a gap a charged one may cost less.", "The remaining notes are on the crystal's structure and ground state.", "The gap in r²SCAN is typically 20 to 30% too narrow, by our tests."], "caution": "Some of these results are doubtful; see the notes after them.", "structure": {"cell": {"a": 7.222, "b": 3.485, "c": 13.917}, "sites": [["Sr", "4c", 0.0912, 0.25, 0.2175], ["Sr", "4c", 0.2196, 0.25, 0.9514], ["Zn", "4c", 0.1121, 0.25, 0.6248], ["O", "4c", 0.0197, 0.25, 0.4], ["O", "4c", 0.1655, 0.25, 0.7667], ["O", "4c", 0.363, 0.25, 0.5711]], "relaxed_in": "r²SCAN", "starting_structure": "a guess, made by putting other elements into another crystal's structure, and relaxing or resizing it with learned potentials"}, "values": {"formation_energy_with_its_atom_put_in_its_element_eV": 4.98, "the_same_with_no_atom_moved_eV": 5.81, "element_as": "hcp Zn (space group P6_3/mmc)", "change_of_net_moment_muB": null}, "ground_state": {"method": "r²SCAN", "program": "dft", "energy_above_hull_meV_per_atom": 6, "magnetic_order": "none"}, "notes_on_the_results": {"notes": ["Relaxing moves the nearest atoms: 4 O by 0.12 to 0.24 Å outwards.", "It has a moment of 1.80 μB. This cell's electrons don't divide between the spins in whole numbers, as a lone defect's would, so its moment is unsure. The crystal's gap in r²SCAN is 3.29 eV, and the vacancy leaves 2.0 holes in the valence band or near it. Electrons or holes crowd the band of so small a cell, and an estimate of that, 0.02 eV, has been taken off the energy.", "Many real oxides, nitrides and halides trap a hole on one or two anions beside a cation's vacancy, and a functional without exact exchange tends to spread it. So such a vacancy's empty levels may lie much deeper in the gap, and nothing here shows that it is a shallow acceptor.", "A learned potential (PET-OMat) gave DFT its first guess, and found no other low minimum by pushing the atoms around this vacancy. From the undistorted crystal, DFT reached the same energy. Four further starting structures for DFT had a new bond between two of the vacancy's anions. Those gave no clearly lower form. Also relaxed: the same site from a starting structure with bonded anions, 0.08 eV higher (its largest move is O's 0.83 Å and its shortest new contact is O–O at 1.52 Å); the same site from a starting structure with bonded anions, 0.59 eV higher (its largest move is O's 0.92 Å and its shortest new contact is O–O at 1.52 Å); the same site from a starting structure with bonded anions, 0.70 eV higher (its largest move is O's 1.04 Å and its shortest new contact is O–O at 1.52 Å); the same site from a starting structure with bonded anions, 2.17 eV higher."]}, "run_times": {"this_property": ["The learned potential PET-OMat, relaxations of a supercell with a vacancy (95 atoms, 1 defect position): 49 s on 16 vCPUs (AMD EPYC).", "r²SCAN relaxation in a fixed cell, 9 runs (4 k-points): from 24 s (95 atoms, 4 steps) to 70 s (95 atoms, spin-polarised, 6 steps) on 16 vCPUs (AMD EPYC), summing to 6.1 min.", "r²SCAN single point, 19 runs (95 atoms): from 21 s (4 k-points, spin-polarised) to 1.8 min (16 k-points, spin-polarised) on 16 vCPUs (AMD EPYC), summing to 13 min.", "r²SCAN single point, 2 runs (24 atoms): 9 s (16 k-points) and 18 s (64 k-points) on 4 vCPUs (AMD EPYC).", "Together these used 5.3 vCPU-hours.", "Its runs, timed or not, include those on the perfect crystal, but not any shared ones behind its element's energy."]}}